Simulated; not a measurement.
{"formula": "Rb2KPaS4", "space_group": "P2/m", "property": "spin–orbit splittings at the band edges", "method": {"name": "r²SCAN with spin–orbit coupling", "program": "dft", "known_error": "In our tests on 11 semiconductors with no atom heavier than tellurium, r²SCAN's split-off energies were typically 5% under the measured ones (in Carrier and Wei, arXiv:cond-mat/0403409), while its gaps are usually too narrow, and its spin splittings have had only one test against measurement (Sakano et al., arXiv:1205.3005)."}, "notes": ["The bands, and so the gap, were made self-consistent with spin–orbit coupling, with no atom moved.", "The crystal has an inversion, which with time reversal keeps every level twofold, so no band's spins are split.", "Coordinates of k are in the reciprocal axes of the conventional cell.", "The remaining notes are on the crystal's structure and ground state.", "Few compounds of Pa have been made, so a missing competing phase is likelier than usual.", "The gap in r²SCAN+rVV10 is typically 20 to 30% too narrow, by our tests.", "With spin–orbit coupling a gap in r²SCAN+rVV10 is usually too narrow, so it needn't be nearer the real one than the gap without."], "structure": {"cell": {"a": 7.598, "b": 4.209, "c": 7.875, "beta": 107.88}, "sites": [["Rb", "1a", 0, 0, 0], ["Rb", "1e", 0.5, 0.5, 0], ["K", "1f", 0, 0.5, 0.5], ["Pa", "1g", 0.5, 0, 0.5], ["S", "2m", 0.2897, 0, 0.6977], ["S", "2n", 0.3009, 0.5, 0.3068]], "relaxed_in": "r²SCAN+rVV10", "starting_structure": "a calculated one from the Alexandria database"}, "values": {"r²SCAN_gap_without_the_coupling_eV": 1.8, "r²SCAN_gap_with_the_coupling_eV": 1.54, "valence_top_at": "zone-boundary point k = (0.5, 0, −0.5)", "conduction_bottom_at": "zone-boundary point k = (0.5, 0.5, 0)", "valence_spin_splitting_meV": 0, "valence_spin_splitting_coefficient_α_eV_Å": 0, "conduction_spin_splitting_meV": 0, "conduction_spin_splitting_coefficient_α_eV_Å": 0}, "ground_state": {"method": "r²SCAN+rVV10", "program": "dft", "energy_above_hull_meV_per_atom": 28, "magnetic_order": "none"}, "notes_on_the_results": {"notes": ["Without the coupling, the conduction edge at the zone-boundary point k = (0.5, 0.5, 0) has three levels within 238 meV. With it, the second pair of levels there lies 438 meV higher than the first, and the third 676 meV higher. The closest fit to one threefold level has a split-off energy of 526 meV. That doesn't count as a value, since they may be unrelated f levels of Pa.", "Without the coupling, the valence edge isn't a threefold level that lies clear of the other bands, so it gets no split-off energy."]}, "run_times": {"this_property": ["r²SCAN single point, 2 runs (8 atoms): 13 s (36 k-points) and 25 s (168 k-points) on 4 vCPUs (Intel Xeon).", "r²SCAN single point with band energies, 3 runs (8 atoms, 36 k-points): from 18 s (bands at 19 k-points) to 21 s (bands at 109 k-points) on 4 vCPUs (Intel Xeon), summing to 59 s.", "r²SCAN+SOC single point with band energies (8 atoms, 36 k-points, with a search for the band edges over many further k-points): 12 s on 16 vCPUs (Intel Xeon).", "Together these used 9.7 vCPU-minutes."]}}